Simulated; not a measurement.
{"formula": "BaY2PtO5", "space_group": "P4/mbm", "property": "phonon spectrum", "method": {"name": "harmonic phonons by finite displacements in r²SCAN", "program": "The DFT code for the forces and phonopy 4.13 for the interpolation, with our own scripts for the force constants and sums", "known_error": "In our tests of r²SCAN on insulators without moments, the highest optical frequency at Γ, without any longitudinal shift, was typically 1.3% from the measured one (91 crystals) and the entropy at 298 K 1.2% (62), with nine in ten within about 6 and 4%, but one soft polar mode was 30% too low."}, "notes": ["The force constants are from frozen waves at 6 distinct wavevectors, on a superlattice that is at least 11 Å across.", "The LO–TO splitting is from Born charges and ε∞ found by perturbation theory with r²SCAN.", "The sums over the modes are given whether or not the crystal survives to each temperature, and leave out anharmonicity and thermal expansion.", "An instability between the calculated wavevectors could be missed, as could a weak one to a uniform strain.", "The Debye temperature is that of a Debye spectrum with the same mean frequency, and can lie far from the usual one, which rests on the sound waves.", "The dispersion's lines are in the reciprocal axes of the conventional cell, and run from Γ up to the wave that doubles the primitive cell. A point with * is interpolated, which is least sure for the lowest branches, and can make a real mode imaginary. At ζ = 0 the longitudinal modes have their shift for that direction.", "The values leave out spin–orbit coupling.", "The remaining notes are on the crystal's structure and ground state.", "In our tests on compounds of Rh, Ir, Pd, Pt or Au with oxygen or a halogen, the gap in r²SCAN was typically 30 to 50% narrower than HSE06's, which may itself be too wide.", "With spin–orbit coupling a gap in r²SCAN is usually too narrow, so it needn't be nearer the real one than the gap without."], "values": {"has_imaginary_modes": false, "highest_frequency_cm-1": 739, "optical_frequencies_at_gamma_cm-1": [85, 85, 88, 88, 91, 108, 108, 121, 121, 128, 132, 132, 143, 147, 147, 151, 178, 178, 191, 197, 197, 200, 207, 229, 229, 231, 255, 255, 259, 296, 302, 306, 306, 321, 340, 340, 369, 372, 372, 387, 401, 432, 432, 587, 600, 664, 664, 666, 666, 728, 739], "frequencies_at_zone_boundary_cm-1": {"X": [65, 65, 68, 68, 94, 94, 105, 105, 112, 112, 119, 119, 132, 132, 135, 135, 155, 155, 160, 160, 171, 171, 179, 179, 211, 211, 218, 218, 258, 258, 269, 269, 288, 288, 334, 334, 346, 346, 365, 365, 373, 373, 411, 411, 436, 436, 593, 593, 664, 664, 686, 686, 734, 734], "Z": [68, 68, 72, 87, 87, 89, 89, 90, 91, 104, 116, 116, 128, 128, 154, 157, 161, 161, 164, 171, 171, 174, 201, 206, 208, 208, 216, 228, 228, 261, 261, 277, 286, 294, 294, 298, 321, 330, 352, 352, 390, 404, 430, 432, 437, 437, 587, 587, 648, 699, 706, 706, 713, 729], "M": [73, 73, 87, 87, 97, 97, 99, 99, 110, 110, 112, 112, 119, 119, 126, 126, 145, 145, 146, 146, 171, 171, 184, 184, 200, 200, 222, 222, 237, 237, 284, 284, 307, 307, 338, 338, 357, 357, 360, 360, 372, 372, 382, 382, 467, 467, 594, 594, 663, 663, 668, 668, 739, 739], "A": [76, 76, 96, 96, 98, 98, 99, 99, 105, 105, 139, 139, 140, 140, 151, 151, 160, 160, 191, 191, 202, 202, 208, 208, 218, 218, 222, 222, 224, 224, 240, 240, 272, 272, 325, 325, 328, 328, 371, 371, 376, 376, 392, 392, 430, 430, 588, 588, 678, 678, 706, 706, 706, 706], "R": [78, 78, 80, 80, 90, 90, 109, 109, 113, 113, 126, 126, 136, 136, 150, 150, 166, 166, 170, 170, 176, 176, 198, 198, 215, 215, 219, 219, 261, 261, 266, 266, 281, 281, 291, 291, 322, 322, 382, 382, 386, 386, 398, 398, 434, 434, 588, 588, 669, 669, 708, 708, 713, 713]}, "dispersion_cm-1": {"(ζ, 0, 0)": {"ζ = 0": [0, 0, 0, 85, 85, 88, 90, 91, 108, 109, 121, 127, 128, 132, 132, 143, 147, 151, 166, 178, 178, 191, 197, 200, 203, 207, 229, 231, 255, 255, 259, 280, 296, 302, 306, 319, 321, 340, 369, 372, 372, 387, 401, 427, 432, 440, 587, 600, 664, 664, 666, 707, 728, 739], "ζ = 1/4*": [35, 39, 64, 81, 82, 87, 97, 102, 111, 111, 118, 121, 127, 131, 137, 143, 147, 157, 159, 169, 175, 176, 192, 196, 199, 215, 219, 239, 242, 255, 262, 281, 288, 299, 318, 325, 328, 354, 365, 371, 373, 378, 400, 424, 434, 437, 589, 598, 664, 664, 672, 700, 730, 737], "ζ = 1/2": [65, 65, 68, 68, 94, 94, 105, 105, 112, 112, 119, 119, 132, 132, 135, 135, 155, 155, 160, 160, 171, 171, 179, 179, 211, 211, 218, 218, 258, 258, 269, 269, 288, 288, 334, 334, 346, 346, 365, 365, 373, 373, 411, 411, 436, 436, 593, 593, 664, 664, 686, 686, 734, 734]}, "(ζ, ζ, 0)": {"ζ = 0": [0, 0, 0, 85, 85, 88, 90, 91, 108, 109, 121, 127, 128, 132, 132, 143, 147, 151, 166, 178, 178, 191, 197, 200, 203, 207, 229, 231, 255, 255, 259, 280, 296, 302, 306, 319, 321, 340, 369, 372, 372, 387, 401, 427, 432, 440, 587, 600, 664, 664, 666, 707, 728, 739], "ζ = 1/4*": [45, 48, 79, 84, 85, 88, 98, 102, 107, 115, 123, 125, 126, 128, 134, 140, 146, 157, 159, 165, 168, 174, 179, 184, 195, 203, 227, 228, 235, 258, 274, 276, 298, 299, 324, 336, 338, 360, 366, 370, 371, 373, 381, 413, 445, 453, 590, 597, 663, 664, 668, 691, 733, 739], "ζ = 1/2": [73, 73, 87, 87, 97, 97, 99, 99, 110, 110, 112, 112, 119, 119, 126, 126, 145, 145, 146, 146, 171, 171, 184, 184, 200, 200, 222, 222, 237, 237, 284, 284, 307, 307, 338, 338, 357, 357, 360, 360, 372, 372, 382, 382, 467, 467, 594, 594, 663, 663, 668, 668, 739, 739]}, "(0, 0, ζ)": {"ζ = 0": [0, 0, 0, 85, 88, 88, 91, 108, 108, 116, 121, 121, 128, 132, 132, 143, 147, 147, 151, 178, 178, 191, 197, 197, 200, 210, 229, 229, 231, 255, 255, 259, 296, 306, 306, 321, 329, 340, 340, 372, 372, 387, 401, 429, 432, 432, 587, 664, 664, 666, 666, 715, 728, 739], "ζ = 1/4*": [40, 40, 78, 81, 88, 88, 91, 104, 104, 114, 116, 116, 122, 135, 135, 142, 153, 153, 154, 175, 175, 196, 201, 201, 207, 210, 214, 215, 215, 270, 279, 279, 291, 291, 291, 312, 321, 346, 346, 348, 381, 398, 420, 430, 434, 434, 612, 615, 615, 698, 698, 714, 724, 729], "ζ = 1/2": [68, 68, 72, 87, 87, 89, 89, 90, 91, 104, 116, 116, 128, 128, 154, 157, 161, 161, 164, 171, 171, 174, 201, 206, 208, 208, 216, 228, 228, 261, 261, 277, 286, 294, 294, 298, 321, 330, 352, 352, 390, 404, 430, 432, 437, 437, 587, 587, 648, 699, 706, 706, 713, 729]}}, "density_of_states": {"bin_width_cm-1": 40, "percent_of_modes": [0, 5, 15, 13, 11, 8, 8, 5, 6, 8, 5, 1, 0, 0, 2, 3, 3, 5, 3]}, "mean_frequency_cm-1": 285, "mean_frequency_by_element_cm-1": {"Ba": 99, "Y": 184, "Pt": 159, "O": 388}, "debye_temperature_of_the_mean_frequency_K": 547, "widest_gap_cm-1": 120, "branch_groups": [{"branches": 46, "range_cm-1": [0, 467], "kinetic_energy_percent": {"O": 49, "Y": 26, "Ba": 13, "Pt": 13}}, {"branches": 8, "range_cm-1": [587, 739], "kinetic_energy_percent": {"O": 96}}], "zero_point_energy_meV_per_atom": 53.0, "vibrational_free_energy_meV_per_atom": {"50 K": 53, "100 K": 50, "200 K": 37, "298 K": 16, "600 K": -89, "1000 K": -285}, "vibrational_entropy_J_per_K_mol_atoms": {"50 K": 2.0, "100 K": 7.3, "200 K": 17.3, "298 K": 25.0, "600 K": 40.7, "1000 K": 53.0}, "isochoric_heat_capacity_J_per_K_mol_atoms": {"50 K": 4.6, "100 K": 11.0, "200 K": 17.7, "298 K": 20.7, "600 K": 23.7, "1000 K": 24.5}, "isochoric_specific_heat_at_298_K_J_per_g_K": 0.316, "mean_on_site_force_constant_N_per_m": {"Ba": 92, "Y": 210, "Pt": 446, "O": 175}, "rms_displacement_along_one_axis_at_298_K_Å": {"Ba": 0.084, "Y": 0.067, "Pt": 0.057, "O": 0.091}, "rms_displacement_along_one_axis_at_0_K_Å": {"Ba": 0.037, "Y": 0.035, "Pt": 0.027, "O": 0.06}, "rms_displacement_by_axis_at_298_K_Å": {"Ba": {"c": 0.094, "perpendicular to c": 0.079}, "Y": {"c": 0.068, "perpendicular to c": 0.066}, "Pt": {"c": 0.05, "perpendicular to c": 0.06}, "O": {"c": 0.086, "perpendicular to c": 0.094}}}, "structure": {"cell": {"a": 6.542, "c": 5.887}, "sites": [["Ba", "2a", 0, 0, 0], ["Y", "4h", 0.1743, 0.6743, 0.5], ["Pt", "2d", 0, 0.5, 0], ["O", "2b", 0, 0, 0.5], ["O", "8k", 0.3606, 0.8606, 0.2616]], "relaxed_in": "r²SCAN", "starting_structure": "a calculated one from the Alexandria database"}, "ground_state": {"method": "r²SCAN", "program": "dft", "energy_above_hull_meV_per_atom": 8, "magnetic_order": "none"}, "notes_on_the_results": {"notes": ["The optical frequencies at Γ are without the shift of the longitudinal modes, which takes none above the highest.", "The zone's boundary is listed only where a wave doubles the cell. The softest mode there has 55% of its kinetic energy on Ba, 22% on Y and 16% on Pt, and moves the atoms mostly along c. Ba moves furthest."]}, "run_times": {"this_property": ["r²SCAN single point, 13 runs (18 atoms, 64 k-points): 18 to 33 s each on 4 vCPUs (AMD EPYC), summing to 6.0 min.", "r²SCAN single point, 30 runs (36 atoms, 32 k-points): 15 to 24 s each on 16 vCPUs (AMD EPYC), summing to 9.6 min.", "r²SCAN DFPT permittivity and Born charges with their ground state (18 atoms, 36 k-points, further k-points of its own for the field's response): 11 s on 16 vCPUs (AMD EPYC).", "phonopy, phonon spectrum and thermal properties from given force constants (18 atoms): 2 s on 4 vCPUs (AMD EPYC).", "phonopy, phonon density of states from given force constants (18 atoms): 2 s on 4 vCPUs (AMD EPYC).", "phonopy, phonon dispersion from given force constants (18 atoms): 2 s on 4 vCPUs (AMD EPYC).", "Together these used 3.0 vCPU-hours."]}}